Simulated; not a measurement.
{"formula": "MgMnSc4S8", "space_group": "R3m", "property": "magnetic ground state among collinear orders", "method": {"name": "r²SCAN", "program": "dft", "known_error": "On insulators without a U in our tests, it told rightly whether a magnet has a net moment or is an antiferromagnet in 124 of 135, missed measured ordered moments by 0.4 μB on average, and gave an order to 9 of 22 that really have none. Its competing phases and elements may have used one too. Put on one zero, their energies agreed within 0.13 meV per atom in nine of ten, but about one magnetic run in fifty ended in another state."}, "notes": ["The moments are spins alone, and a site's is that within a sphere whose radius is about 0.4 of its atom's shortest bond.", "A label such as Sc1 counts that element's sites, in the structure's order."], "caution": "Some of these results are doubtful; see the notes after them.", "structure": {"cell": {"a": 7.564, "c": 18.379}, "sites": [["Mg", "3a", 0, 0, 0], ["Mn", "3a", 0, 0, 0.3745], ["Sc", "3a", 0, 0, 0.7572], ["Sc", "9b", 0.1634, 0.8366, 0.2125], ["S", "3a", 0, 0, 0.1345], ["S", "3a", 0, 0, 0.6219], ["S", "9b", 0.1552, 0.8448, 0.4637], ["S", "9b", 0.1767, 0.8233, 0.9579]], "relaxed_in": "r²SCAN", "starting_structure": "a calculated one from the Alexandria database"}, "values": {"magnetic_order": "antiferromagnetic", "kind_of_order_is_decided_in_this_method": true, "net_moment_μB_per_formula_unit": 0.0, "site_moments_μB": {"Mn": [4.33, -4.33], "Sc1": [0.04, -0.04]}, "list_of_orders": [{"order": "the ground state's order (spins opposed in all of the Mn–Mn pairs at 7.52 Å)", "energy_meV_per_magnetic_atom": -8.0}, {"order": "spins opposed in 2/3 of the Mn–Mn pairs at 7.52 Å", "energy_meV_per_magnetic_atom": -6.1}, {"order": "spins opposed in 1/3 of the Mn–Mn pairs at 7.52 Å", "energy_meV_per_magnetic_atom": -3.5}, {"order": "parallel spins", "energy_meV_per_magnetic_atom": 0}]}, "ground_state": {"method": "r²SCAN", "program": "dft", "energy_above_hull_meV_per_atom": 72}, "notes_on_the_results": {"notes": ["By their coarse meshes of k-points, the list's energies can be several meV off.", "Spins are opposed in all of the Mn–Mn pairs at 7.52 Å and in none at 7.56 Å. The spins form alternating (001) layers, 6.1 Å apart. With its spins parallel, the net moment is 5.00 μB per formula unit, which counts the spin outside the spheres too.", "This is the lowest state found from four collinear starts. The list's distances and energies, per Mn, are from rougher runs with fewer k-points, on the structure relaxed from parallel spins. With the full k-points, and relaxed only where that promised a gain, this state lies 8.0 meV per Mn below parallel spins. Relaxing this order promised next to no gain, so its structure is the one to which the parallel start relaxed.", "Without a U, the gap in r²SCAN of a compound with moments on an open d shell can be several times too narrow."]}}